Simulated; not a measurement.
{"formula": "LaMn2As2", "space_group": "I4/mmm", "property": "relaxed structure and formation energy", "method": {"name": "r²SCAN", "program": "dft", "known_error": "On magnetic metals in our tests, it missed measured formation enthalpies by 0.08 eV per atom and volumes by 2% on average. Its competing phases and elements may have used any of our builds. Put on one zero, their energies agreed within 0.13 meV per atom in nine of ten, but about one magnetic run in fifty ended in another state."}, "notes": ["A learned potential took the relaxation's first steps, and DFT finished it. No distortion of lower symmetry was looked for, except any that an order of spins or orbitals brings, so the crystal may be unstable against one.", "The hull is built from a list of measured and predicted phases of these elements, in the same method. Most of those were relaxed by a learned potential and then loosely by DFT, which in a few left the potential's cell as it was.", "In our tests the cohesive energies of 22 transition metals missed by 0.4 eV per atom on average, and a compound carries its elements' errors in proportion.", "The states at the Fermi level are averaged over about 0.1 eV.", "r²SCAN can give a metal moments that are too large, or that the real one lacks, and can choose the wrong order.", "r²SCAN's large moments on Mn made several metals' volumes over 5% too large in our tests."], "values": {"formation_energy_eV_per_atom": -0.944, "energy_above_hull_meV_per_atom": 52, "cohesive_energy_eV_per_atom": 4.17, "band_gap_eV": 0.0, "states_at_fermi_level_per_eV_per_atom": 0.41, "unenhanced_sommerfeld_coefficient_mJ_per_K2_per_mol_of_atoms": 0.96, "density_g_per_cm3": 6.46, "volume_Å3_per_atom": 20.49, "magnetic_order": "antiferromagnetic", "kind_of_order_is_decided_in_this_method": true, "net_moment_μB_per_formula_unit": 0.0, "dimensions_of_bonding": 3, "is_polar": false, "nearest_neighbours_Å": {"Mn–As": 2.53, "La–As": 3.27}, "neighbours": {"La": "8 As at 3.27 Å, 8 Mn at 3.78 Å and 4 La at 4.00 Å [LaAs₈ cube]", "Mn": "4 As at 2.53 Å and 4 Mn at 2.83 Å [MnAs₄ tetrahedron, angles 104 to 112°]", "As": "4 Mn at 2.53 Å and 4 La at 3.27 Å"}, "lowest_mixture_of_other_formulas": [{"formula": "Mn2As", "space_group": "P4/nmm", "share_of_atoms": 0.6, "formation_energy_eV_per_atom": -0.364, "structure_is_from": "the Materials Project"}, {"formula": "LaAs", "space_group": "Fm-3m", "share_of_atoms": 0.4, "formation_energy_eV_per_atom": -1.838, "structure_is_from": "the Materials Project"}], "energy_above_that_mixture_meV_per_atom": 9}, "structure": {"cell": {"a": 3.995, "c": 12.84}, "sites": [["La", "2a", 0, 0, 0], ["Mn", "4d", 0, 0.5, 0.25], ["As", "4e", 0, 0, 0.371]], "relaxed_in": "r²SCAN", "before_relaxation": {"source": "a calculated one from the Alexandria database", "space_group": "I4/mmm", "cell": {"a": 3.86, "c": 12.357}, "sites": [["La", "2a", 0, 0, 0], ["Mn", "4d", 0, 0.5, 0.25], ["As", "4e", 0, 0, 0.3665]]}}, "notes_on_the_results": {"notes": ["Through its 8 As, La shares faces with 4 La, edges with 4 La and 8 Mn, and corners with 16 Mn. Through its 4 As, Mn shares edges with 4 La and 4 Mn, and corners with 8 La and 4 Mn (Mn–As–Mn 104°).", "The formation energy is relative to double hcp La, antiferromagnetic δ-Mn (lower in r²SCAN than its usual form) and black As (not its usual form).", "The crystal lies 52 meV per atom above another structure of this formula, one from our own calculations in space group P-3m1. That structure has a formation energy of −0.996 eV per atom and 22.1 Å³ per atom, and is listed with 5 atoms in its primitive cell. On its own mesh of k-points, that structure's gap is zero in r²SCAN (a full calculation may find another magnetic order, and a gap that differs by about 1 eV).", "The relaxed crystal is itself among the listed phases, one built by analogy."]}, "run_times": {"relaxation_and_ground_state": ["The learned potential PET-OMat, first guess at the structure, which DFT may not use (5 atoms): 7 s on 4 vCPUs (AMD EPYC).", "r²SCAN single point, 9 runs (spin-polarised): from 8 s (5 atoms, 100 k-points) to 22 s (5 atoms, 864 k-points) on 4 vCPUs (AMD EPYC), summing to 2.1 min.", "r²SCAN single point, 2 runs (10 atoms, spin-polarised): 4 s (144 k-points, light settings) and 9 s (486 k-points) on 16 vCPUs (AMD EPYC).", "r²SCAN relaxation (5 atoms, 400 k-points, spin-polarised, 11 steps): 41 s on 4 vCPUs (AMD EPYC).", "r²SCAN relaxation, 2 runs (10 atoms, spin-polarised): 10 s (243 k-points, 4 steps) and 17 s (200 k-points, 6 steps) on 16 vCPUs (AMD EPYC).", "r²SCAN single point with band energies (10 atoms, 486 k-points, bands at 130 k-points, spin-polarised): 19 s on 16 vCPUs (AMD EPYC).", "Together these used 27 vCPU-minutes."]}}